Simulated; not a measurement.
{"formula": "LaIrGe2", "space_group": "Cmcm", "property": "surface energy and work function", "of": {"face": "(1 1 0)", "termination": "La, with Ge at 0.60 Å beneath it as cut"}, "method": {"name": "r²SCAN on a slab", "program": "dft", "known_error": "In our r²SCAN tests, work functions were 0.2 eV too low on average and up to 0.7 (37 faces of 16 crystals), and five elements' mean surface energies within 21% of measurement; compounds' are untested."}, "notes": ["The surface stress is rough: in our test on one face of a metal, it went from 0.8 to 1.9 N/m with the mesh and the thickness.", "The cut breaks 20.4 La–Ge (3.27 to 3.39 Å), 10.2 La–Ir (3.34 Å) and 5.1 Ir–Ge (2.51 Å) bonds per nm², for the two new faces together.", "The slab is bare and stoichiometric. A learned potential (PET-OMat) chose its cut and starting positions, from which r²SCAN relaxed it. A reconstruction may have been missed, and no other thickness was tried.", "The values leave out spin–orbit coupling."], "caution": "The crystal's structure or ground state is in some doubt; see the notes after the results.", "values": {"surface_energy_J_per_m2": 1.22, "work_function_eV": 3.2, "tensile_surface_stress_averaged_over_directions_N_per_m": 1.5, "outer_atoms_move_out_from_slab_middle_A": {"La": -0.32}}, "structure": {"cell": {"a": 4.404, "b": 17.251, "c": 4.394}, "sites": [["La", "4c", 0, 0.1091, 0.25], ["Ir", "4c", 0, 0.3199, 0.25], ["Ge", "4c", 0, 0.4596, 0.25], ["Ge", "4c", 0, 0.7496, 0.25]], "relaxed_in": "r²SCAN", "starting_structure": "a calculated one from the Open Quantum Materials Database", "slab": {"atoms": 24, "thickness_A": 12.8, "surface_cell": {"a": 4.39, "b": 8.9, "gamma": 90.0}}}, "ground_state": {"method": "r²SCAN", "program": "dft", "energy_above_hull_meV_per_atom": 0, "magnetic_order": "none"}, "notes_on_the_results": {"notes": ["The remaining notes are on the crystal's structure and ground state.", "Learned potentials relaxed some other structures of this formula and put them higher, and DFT didn't calculate them, so one may still be lower."]}, "run_times": {"this_property": ["The learned potential PET-OMat, first guess at the structure, which DFT may not use (8 atoms): 8 s on 4 vCPUs (AMD EPYC).", "The learned potential PET-OMat, screening and relaxations of candidate slabs, 4 runs (at most 112 atoms): from 28 s (1 face) to 3.0 min (13 faces) on 16 vCPUs, summing to 4.9 min.", "r²SCAN relaxation in a fixed cell, 3 runs (cell with vacuum, 5 steps): from 25 s (16 atoms, 81 k-points) to 47 s (24 atoms, 45 k-points) on 16 vCPUs (AMD EPYC), summing to 1.9 min.", "r²SCAN single point, 6 runs: from 21 s (8 atoms, 1,456 k-points) to 51 s (24 atoms, 91 k-points, cell with vacuum) on 16 vCPUs (AMD EPYC), summing to 3.0 min.", "Together these used 2.6 vCPU-hours.", "These runs were for 3 cuts of its faces together."]}}